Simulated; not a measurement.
{"formula": "CaZnAsBr", "space_group": "R-3m", "property": "refractive index and optical absorption", "method": {"name": "r²SCAN+rVV10 by independent particles, moved to HSE06's gap, without excitons, local fields, phonons or spin–orbit coupling", "program": "dft", "known_error": "In our tests on 54 crystals with direct gaps over 1.2 eV, it missed the refractive index measured below the gap by 3% on average, while Abbe numbers were about a quarter too high, and absorption near the edge was often only half the measured."}, "notes": ["Local fields would lower the index and the absorption most for light polarised perpendicular to its layers. In our tests on four layered semiconductors, that index less the one within the layers was 0.2 to 0.6 too high, so a large birefringence may be half the real one, and a small one many times too small or of the wrong sign.", "The onsets share the error of HSE06's gap. In our tests on 150 semiconductors to which it gave 1 to 4 eV, HSE06 missed the measured gap by 0.3 eV on average, and was up to about 1 eV too narrow in ionic ones.", "The remaining notes are on the crystal's structure and ground state.", "The gap in r²SCAN+rVV10 is typically 20 to 30% too narrow, by our tests."], "caution": "Some of these results are doubtful; see the notes after them.", "structure": {"cell": {"a": 4.148, "c": 39.836}, "sites": [["Ca", "6c", 0, 0, 0.0875], ["Zn", "6c", 0, 0, 0.3106], ["As", "6c", 0, 0, 0.3754], ["Br", "6c", 0, 0, 0.206]], "relaxed_in": "r²SCAN+rVV10", "starting_structure": "a calculated one from the Alexandria database"}, "values": {"refractive_index_at_long_wavelengths": 2.56, "electronic_permittivity": 6.53, "refractive_index_at_589_nm": 2.82, "refractive_index_at_589_nm_by_polarisation": {"across c": 2.91, "along c": 2.64}, "birefringence_at_long_wavelengths": 0.133, "birefringence_at_589_nm": 0.266, "abbe_number": null, "onset_of_direct_absorption_at_1_per_μm_eV": 2.44, "onset_above_band_gap_eV": 0.73, "onset_of_direct_absorption_at_10_per_μm_eV": 2.9, "direct_absorption_at_589_nm_per_μm": 0.04, "efficiency_of_an_ideal_solar_cell_0.5_μm_thick_by_direct_absorption_percent": 9.5}, "ground_state": {"method": "r²SCAN+rVV10", "program": "dft", "energy_above_hull_meV_per_atom": 6, "magnetic_order": "none"}, "notes_on_the_results": {"notes": ["Every transition is moved up by 0.46 eV, which makes the least direct gap 1.71 eV, as in HSE06. That is also its band gap.", "The transition across r²SCAN+rVV10's least direct gap, at Γ, is forbidden or nearly so: its Kane energy 2|p|²/m is under 0.01 eV. The first transition at that point whose mean Kane energy is 1 eV or more lies 0.76 eV higher.", "Direct absorption that is under 1 per μm, but can still matter in a thick piece, begins at the least direct gap of 1.71 eV.", "Some polarisation reaches 1 per μm at 2.44 eV, and at 3.36 eV all of them do, a spread of 0.92 eV. By axis, it is first reached at 2.44 eV across c and 3.36 eV along c.", "Up to 9 eV, the mean ε₂, smoothed by 0.1 eV, has peaks of 15 at 4.3 eV and 11 at 6.1 eV.", "Light of 589 nm lies above the direct gap, so the index there is the real part of a complex one, which we haven't tested and which can change fast with the wavelength. The mean index rises by 0.2846 from 656 to 486 nm, for an Abbe number of 6.4, which doesn't count, since the crystal absorbs at or near those wavelengths.", "Sunlight (AM1.5G) offers 22.2 mA/cm² above the band gap of 1.71 eV, of which a film 500 nm thick on a mirror, with no reflection at its front, absorbs 7.5. With only the radiative loss of a perfect absorber with that gap, a film's efficiency would be 9.5%.", "Spin–orbit coupling, which is left out, narrows the band gap by 0.08 eV, and may move the onsets by as much."]}, "run_times": {"this_property": ["HSE06 single point with band energies (8 atoms, 100 k-points, bands at 2 k-points): 24 s on 16 vCPUs (Intel Xeon).", "r²SCAN+rVV10 single point with independent-particle optics (8 atoms, 100 k-points, 91 bands, k·p interpolation between the k-points): 51 s on 4 vCPUs (Intel Xeon).", "r²SCAN+rVV10 single point with independent-particle optics (8 atoms, 100 k-points, 1 k-point for the optics, 23 empty bands): 27 s on 4 vCPUs (Intel Xeon).", "Together these used 12 vCPU-minutes."]}}